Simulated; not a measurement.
{"formula": "Ca4Hf4O11", "space_group": "Pm", "property": "electric field gradients and quadrupole couplings", "method": {"name": "r²SCAN", "program": "dft", "known_error": "In our tests on 74 crystals, 83 quadrupole couplings of various elements lay typically 10% from the measured ones, and within 25% four times in five, though small ones can be far off."}, "notes": ["The gradients are for atoms at rest. Vzz is the tensor's principal value of largest size. A coupling is the size of eQVzz/h, for the isotope's tabulated quadrupole moment Q (Stone, IAEA, INDC(NDS)-0833, 2021). A site's number counts its element's sites in the structure's order.", "Spin–orbit coupling is left out, which can move the gradients at and beside Hf. In our tests it moved some heavy elements' by next to nothing, and Bi's in Bi₂Se₃ by over half."], "caution": "Some of these results are doubtful; see the notes after them.", "values": {"sites": {"Ca1": {"Vzz_1e21_V_per_m2": -2.68, "asymmetry": 0.11, "isotope": "43Ca", "quadrupole_coupling_size_MHz": 2.64, "highest_NQR_line_MHz": 0.565}, "Ca2": {"Vzz_1e21_V_per_m2": -2.32, "asymmetry": 0.21, "isotope": "43Ca", "quadrupole_coupling_size_MHz": 2.29, "highest_NQR_line_MHz": 0.488}, "Ca3": {"Vzz_1e21_V_per_m2": -2.29, "asymmetry": 0.11, "isotope": "43Ca", "quadrupole_coupling_size_MHz": 2.26, "highest_NQR_line_MHz": 0.483}, "Ca4": {"Vzz_1e21_V_per_m2": -2.91, "asymmetry": 0.43, "isotope": "43Ca", "quadrupole_coupling_size_MHz": 2.87, "highest_NQR_line_MHz": 0.603}, "Hf1": {"Vzz_1e21_V_per_m2": 22.8, "asymmetry": 0.12, "isotope": "177Hf", "quadrupole_coupling_size_MHz": 1857, "highest_NQR_line_MHz": 397}, "Hf2": {"Vzz_1e21_V_per_m2": 5.47, "asymmetry": 0.83, "isotope": "177Hf", "quadrupole_coupling_size_MHz": 446, "highest_NQR_line_MHz": 88.4}, "O1": {"Vzz_1e21_V_per_m2": 1.39, "asymmetry": 0.47, "Vzz_axis": "along b", "isotope": "17O", "quadrupole_coupling_size_MHz": 0.858, "highest_NQR_line_MHz": 0.247}, "O2": {"Vzz_1e21_V_per_m2": 0.43, "asymmetry": 0.86, "Vzz_axis": "at 86° to its shortest bond (to Hf)", "isotope": "17O", "quadrupole_coupling_size_MHz": 0.269, "highest_NQR_line_MHz": 0.073}, "O3": {"Vzz_1e21_V_per_m2": -0.36, "asymmetry": 0.71, "Vzz_axis": "at 74° to its shortest bond (to Hf)", "isotope": "17O", "quadrupole_coupling_size_MHz": 0.225, "highest_NQR_line_MHz": 0.062}, "O4": {"Vzz_1e21_V_per_m2": 1.37, "asymmetry": 0.4, "Vzz_axis": "at 89° to its shortest bond (to Hf)", "isotope": "17O", "quadrupole_coupling_size_MHz": 0.85, "highest_NQR_line_MHz": 0.248}, "O5": {"Vzz_1e21_V_per_m2": 1.3, "asymmetry": 0.24, "Vzz_axis": "at 84° to its shortest bond (to Hf)", "isotope": "17O", "quadrupole_coupling_size_MHz": 0.804, "highest_NQR_line_MHz": 0.238}, "O6": {"Vzz_1e21_V_per_m2": 1.22, "asymmetry": 0.62, "Vzz_axis": "at 87° to its shortest bond (to Hf)", "isotope": "17O", "quadrupole_coupling_size_MHz": 0.756, "highest_NQR_line_MHz": 0.213}, "O7": {"Vzz_1e21_V_per_m2": 1.72, "asymmetry": 0.5, "Vzz_axis": "at 80° to its shortest bond (to Hf)", "isotope": "17O", "quadrupole_coupling_size_MHz": 1.07, "highest_NQR_line_MHz": 0.306}}}, "structure": {"cell": {"a": 5.575, "b": 7.962, "c": 5.728, "beta": 89.97}, "sites": [["Ca", "1a", 0, 0, 0], ["Ca", "1a", 0.4799, 0, 0.4953], ["Ca", "1b", 0.4967, 0.5, 0.5778], ["Ca", "1b", 0.9656, 0.5, 0.0968], ["Hf", "2c", 0.4896, 0.2503, 0.0442], ["Hf", "2c", 0.989, 0.2503, 0.547], ["O", "1a", 0.5932, 0, 0.0866], ["O", "1a", 0.8892, 0, 0.5868], ["O", "1b", 0.0859, 0.5, 0.5077], ["O", "2c", 0.1902, 0.1968, 0.2475], ["O", "2c", 0.293, 0.1988, 0.7482], ["O", "2c", 0.69, 0.2998, 0.344], ["O", "2c", 0.789, 0.3025, 0.8454]], "relaxed_in": "r²SCAN", "starting_structure": "a calculated one from the Open Quantum Materials Database"}, "ground_state": {"method": "r²SCAN", "program": "dft", "energy_above_hull_meV_per_atom": 68, "magnetic_order": "none"}, "notes_on_the_results": {"notes": ["By Löwdin's projections, O1's p orbital along the axis of Vzz holds 1.65 electrons, and the two across it 1.69 each on average; O4's p orbital along the axis of Vzz holds 1.67 electrons, and the two across it 1.68 each on average; O7's p orbital along the axis of Vzz holds 1.66 electrons, and the two across it 1.68 each on average. These counts move charge from anions to cations, so they compare only between sites with like neighbours, and to about 0.03 electron. In our tests an imbalance of under 0.2 electron followed the gradient poorly.", "Where the asymmetry is near 1, Vzz's sign and axis say little.", "The remaining notes are on the crystal's structure and ground state.", "At its size, the gap in r²SCAN is typically 20 to 40% too narrow, by our tests, and can be under half the real one."]}, "run_times": {"this_property": ["r²SCAN single point with electric field gradients (19 atoms, 150 k-points): 15 s on 16 vCPUs (AMD EPYC).", "r²SCAN single point (19 atoms, 150 k-points): 24 s on 16 vCPUs (AMD EPYC).", "Together these used 10 vCPU-minutes."]}}